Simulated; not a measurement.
{"formula": "Zn3MnS4", "space_group": "Pmn2_1", "property": "band gap", "method": {"name": "HSE06, without phonons or spin–orbit coupling", "program": "dft", "known_error": "In our tests on eight chalcogenides of divalent manganese, HSE06 missed the measured gap by 0.3 eV on average, and was about 1 eV too narrow in the one oxide."}, "notes": ["Whether the gap is direct is judged in the zone of the magnetic cell, which is twice as large as the crystal's primitive cell and folds its bands.", "Excitations within a partly filled d shell can absorb light far below this gap.", "The remaining notes are on the crystal's structure and ground state.", "r²SCAN can choose the wrong magnetic order, or give one to a crystal that really has none."], "caution": "The crystal's structure or ground state is in some doubt; see the notes after the results.", "values": {"band_gap_eV": 3.41, "gap_type": "direct", "least_direct_gap_eV": 3.41}, "structure": {"cell": {"a": 7.827, "b": 6.771, "c": 6.309}, "sites": [["Zn", "2a", 0, 0.1745, 0], ["Zn", "4b", 0.2466, 0.3374, 0.5005], ["Mn", "2a", 0, 0.8361, 0.3416], ["S", "2a", 0, 0.1873, 0.3742], ["S", "2a", 0, 0.8364, 0.924], ["S", "4b", 0.2381, 0.3409, 0.8743]], "relaxed_in": "r²SCAN", "starting_structure": "a calculated one from the Alexandria database"}, "ground_state": {"method": "r²SCAN", "program": "dft", "energy_above_hull_meV_per_atom": 78, "band_gap_eV": 2.65, "magnetic_order": "antiferromagnetic"}, "notes_on_the_results": {"notes": ["The remaining notes are on the crystal's structure and ground state.", "Another structure of this formula, one from the Materials Project in space group P3m1, lies 67 meV per atom below the crystal."]}, "run_times": {"this_property": ["HSE06 single point with band energies (32 atoms, 12 k-points, bands at 6 k-points, spin-polarised): 51 s on 32 vCPUs (AMD EPYC)."]}}